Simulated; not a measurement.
{"formula": "Sr2MnGe2O7", "space_group": "P-42_1m", "property": "magnetic ordering temperature, exchange couplings and magnons", "method": {"name": "r²SCAN+U (U = 1.7 eV on Mn) fit to collinear orders' energies, with a classical Monte Carlo", "program": "The DFT code and UppASD 6.0.2", "known_error": "On oxides and fluorides with a U it was mostly too low, and came within a quarter of the measured ordering temperature for 7 of 9 in our first test but only 1 of 11 in a second, where it gave 0.1 to 2 times the measured one, and it was far too high for a ferromagnetic iodide."}, "notes": ["These values belong to the calculated collinear order, which may well not be the real one, and another order would have others.", "The couplings are from the energies of collinear orders, with the relaxed crystal held. 13 runs were made, in cells of up to 48 atoms. The k-meshes have 12 to 27 points.", "The model leaves out anisotropy, which can hold a collinear order against a small gain.", "The Curie–Weiss temperature is much rougher than an ordering temperature, and can have the wrong sign where couplings compete.", "A coupling's neighbours are the number of such pairs that an atom of its first site has, on average.", "With the same couplings, quantum spins S would have mean-field and Curie–Weiss temperatures (S + 1)/S times as large as these classical ones.", "With a U the couplings and magnons may still be too strong. Classical spins order too low, which can hide that in the temperature.", "The remaining notes are on the crystal's structure and ground state.", "In our tests on oxides of divalent Mn or Ni, the gap in r²SCAN with a U was mostly too narrow, by up to 1.8 eV.", "r²SCAN+U can choose the wrong magnetic order, or give one to a crystal that really has none."], "caution": "Some of these results are doubtful; see the notes after them.", "values": {"neel_temperature_K": null, "mean_field_temperature_K": null, "curie_weiss_temperature_K": -9.3, "model_keeps_the_order": false, "magnon_bandwidth_meV": null, "mean_spins_with_what_they_induce_μB": {"Mn": 5.0}, "chief_couplings": [{"pair": "Mn–Mn", "distance_Å": 5.32, "neighbours": 2, "spins": "parallel", "J_meV": -0.03}, {"pair": "Mn–Mn", "distance_Å": 5.87, "neighbours": 4, "spins": "opposed", "J_meV": -0.57}, {"pair": "Mn–Mn", "distance_Å": 7.92, "neighbours": 8, "spins": "opposed", "J_meV": 0.0}, {"pair": "Mn–Mn", "distance_Å": 8.29, "neighbours": 4, "spins": "parallel", "J_meV": -0.01}]}, "structure": {"cell": {"a": 8.295, "c": 5.319}, "sites": [["Sr", "4e", 0.1661, 0.6661, 0.4941], ["Mn", "2a", 0, 0, 0], ["Ge", "4e", 0.3591, 0.8591, 0.0564], ["O", "2c", 0, 0.5, 0.8127], ["O", "4e", 0.3614, 0.8614, 0.7326], ["O", "8f", 0.0806, 0.1843, 0.7834]], "relaxed_in": "r²SCAN+U (U = 1.7 eV on Mn)", "starting_structure": "a calculated one from the Materials Project"}, "measured": ["The measured magnetic order is antiferromagnetic, in a G-type pattern (quoted by Kawamata et al., arXiv:2410.22741, 2024).", "A real order can be non-collinear, or repeat over a longer distance than any of the few arrangements that are calculated."], "ground_state": {"method": "r²SCAN+U", "program": "dft", "energy_above_hull_meV_per_atom": 0, "magnetic_order": "antiferromagnetic"}, "notes_on_the_results": {"notes": ["They are fitted to E = −Σ J e·e over pairs of unit vectors, so a positive J favours parallel spins. There are 4 couplings, out to 8.3 Å, which take in those of longer bonds. The fit misses the energies by 0.00 meV per spin, where those energies span 2.4 meV per spin. One of the orders lies 0.07 meV per spin below the calculated order.", "All of one atom's couplings add up to: Mn +2.17 meV. In such a sum each counts as positive where it favours this order. In the model, parallel spins lie 2.3 meV per spin above this order, with the structure held.", "Cooled in UppASD, the model ends in another collinear order, 0.07 meV per spin below this order. That gain is 5.9% of the cooled state's energy. In that state the Mn–Mn pairs at 5.32 Å that are parallel in this order have a mean cosine of −1.00, and the Mn–Mn pairs at 7.92 Å that are opposed in this order have a mean cosine of +1.00.", "In a classical Monte Carlo (UppASD) the cooled state orders at 5.1 K, against 8.9 K in mean field. Since that state isn't the collinear order that was calculated, neither of its temperatures is given as a value."]}, "run_times": {"this_property": ["r²SCAN+U single point, 3 runs (spin-polarised): from 26 s (24 atoms, 24 k-points) to 1.7 min (48 atoms, 12 k-points) on 4 vCPUs (AMD EPYC), summing to 2.6 min.", "r²SCAN+U single point, 10 runs (48 atoms, spin-polarised): from 18 s (3×3×3 k-mesh) to 62 s (12 k-points) on 16 vCPUs, summing to 6.5 min.", "UppASD, classical Heisenberg Monte Carlo temperature scan with the model's ground state (2 spins and 18 couplings per cell, supercells of some thousands of spins): 31 s on 16 vCPUs (AMD EPYC).", "Together these used 2.0 vCPU-hours."]}}